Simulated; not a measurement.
{"formula": "CrTi3S6", "space_group": "R-3", "property": "surface energy and work function", "of": {"face": "(1 1 -2 6)", "termination": "3 S, with CrTi3 at 0.33 Å beneath it as cut"}, "method": {"name": "r²SCAN on a slab", "program": "dft", "known_error": "In our r²SCAN tests on four faces of Fe and Ni, work functions were 0.25 to 1.0 eV too low, and Fe's mean surface energy matched measurement; other magnets' are untested."}, "notes": ["The slab was started in the crystal's magnetic order, and no other was tried at the face.", "The surface stress is rough: in our test on one face of a metal, it went from 0.8 to 1.9 N/m with the mesh and the thickness.", "The moments are sizes, for each element's outermost atoms, however deep those lie. Each is within a sphere whose radius is about 0.4 of its atom's shortest bond, so a change in that bond at the face changes the value by that alone.", "The cut breaks 7.0 Ti–S (2.42 to 2.48 Å), 4.7 Cr–S (2.44 Å) and 2.3 Cr–Ti (3.02 Å) bonds per nm², for the two new faces together.", "The slab is bare and stoichiometric. A learned potential (PET-OMat) chose its cut and starting positions, from which r²SCAN relaxed it. A reconstruction may have been missed, and no other thickness was tried.", "The remaining notes are on the crystal's structure and ground state.", "Without a U, r²SCAN can turn an insulating sulfide or selenide with moments into a metal, as r²SCAN did GaV₄S₈ in our tests, though most such metals had no gap in HSE06 either.", "r²SCAN can give a metal moments that are too large, or that the real one lacks, and can choose the wrong order."], "structure": {"cell": {"a": 5.916, "c": 17.529}, "sites": [["Cr", "3a", 0, 0, 0], ["Ti", "3b", 0, 0, 0.5], ["Ti", "6c", 0, 0, 0.172], ["S", "18f", 0.0029, 0.34, 0.751]], "relaxed_in": "r²SCAN", "starting_structure": "a calculated one from the Alexandria database", "slab": {"atoms": 100, "thickness_A": 10.4, "surface_cell": {"a": 10.25, "b": 16.98, "gamma": 101.6}}}, "values": {"surface_energy_J_per_m2": 0.58, "work_function_eV": 4.72, "tensile_surface_stress_averaged_over_directions_N_per_m": 0.6, "outer_atoms_move_out_from_slab_middle_A": {"S": 0.0}, "moment_within_spheres_of_topmost_atoms_μB": {"Cr": 3.46}, "their_moment_within_spheres_in_the_crystal_μB": {"Cr": 3.04}}, "ground_state": {"method": "r²SCAN", "program": "dft", "energy_above_hull_meV_per_atom": 2, "magnetic_order": "antiferromagnetic"}, "run_times": {"this_property": ["The learned potential PET-OMat, first guess at the structure, which DFT may not use (20 atoms): 10 s on 4 vCPUs (Intel Xeon).", "The learned potential PET-OMat, screening and relaxations of candidate slabs, 7 runs: from 7 s (at most 96 atoms) to 4.0 min (at most 96 atoms, 9 faces) on 16 vCPUs (AMD EPYC), summing to 10 min.", "r²SCAN relaxation in a fixed cell, 4 runs (spin-polarised, cell with vacuum): from 37 s (20 atoms, 49 k-points, 4 steps) to 20 min (120 atoms, 14 k-points, 5 steps) on 16 vCPUs (Intel Xeon), summing to 31 min.", "r²SCAN single point, 8 runs (spin-polarised): from 50 s (20 atoms, 100 k-points, cell with vacuum) to 9.6 min (120 atoms, 20 k-points, cell with vacuum) on 16 vCPUs (Intel Xeon), summing to 45 min.", "Together these used 23 vCPU-hours.", "These runs were for 4 cuts of its faces together."]}}